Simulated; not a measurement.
{"formula": "AuSnBi2", "space_group": "P4/nmm", "property": "electric field gradients and quadrupole couplings", "method": {"name": "r²SCAN+rVV10", "program": "dft", "known_error": "These runs use's own PAW data, which differ from the ground state's."}, "notes": ["Spin–orbit coupling is left out, which can move the gradients at and beside Au, Sn and Bi. In our tests it moved some heavy elements' by next to nothing, and Bi's in Bi₂Se₃ by over half."], "caution": "Some of these results are doubtful; see the notes after them.", "structure": {"origin_choice": 2, "cell": {"a": 3.983, "c": 14.395}, "sites": [["Au", "2c", 0.25, 0.25, 0.1089], ["Sn", "2c", 0.25, 0.25, 0.916], ["Bi", "2c", 0.25, 0.25, 0.3056], ["Bi", "2c", 0.25, 0.25, 0.5951]], "relaxed_in": "r²SCAN+rVV10", "starting_structure": "a calculated one from the Alexandria database"}, "values": {"sites": {"Au": {"Vzz_1e21_V_per_m2": -12.9, "asymmetry": 0.04, "isotope": "197Au", "quadrupole_coupling_size_MHz": 170, "highest_NQR_line_MHz": 85.1}, "Sn": {"Vzz_1e21_V_per_m2": null}, "Bi1": {"Vzz_1e21_V_per_m2": -27.7, "asymmetry": 0.01, "Vzz_axis": "along c (towards a neighbouring Au)", "isotope": "209Bi", "quadrupole_coupling_size_MHz": 283, "highest_NQR_line_MHz": 47.1}, "Bi2": {"Vzz_1e21_V_per_m2": -29.7, "asymmetry": 0.02, "Vzz_axis": "along c", "isotope": "209Bi", "quadrupole_coupling_size_MHz": 303, "highest_NQR_line_MHz": 50.5}}}, "ground_state": {"method": "r²SCAN+rVV10", "program": "dft", "energy_above_hull_meV_per_atom": 104, "magnetic_order": "none"}, "notes_on_the_results": {"notes": ["The gradients are for atoms at rest. Vzz is the tensor's principal value of largest size. A coupling is the size of eQVzz/h, for the isotope's tabulated quadrupole moment Q (Stone, IAEA, INDC(NDS)-0833, 2021, and for Bi arXiv:2503.19488). A site's number counts its element's sites in the structure's order.", "In 10²¹ V/m², Vzz comes out as +0.39 (asymmetry 0.47) at Sn. That isn't given as a value, since it changes much with the k-points.", "By Löwdin's projections in the DFT code, Bi1's p orbital along the axis of Vzz holds 1.17 electrons, and the two across it 0.99 each on average; Bi2's p orbital along the axis of Vzz holds 1.15 electrons, and the two across it 0.97 each on average. These counts move charge from anions to cations, so they compare only between sites with like neighbours, and to about 0.03 electron. In our tests an imbalance of under 0.2 electron followed the gradient poorly.", "The gradient at Au is less sure than the known error says. Those of linear gold(I) were 11 to 38% too small, and those of square-planar gold(III) up to 1.9 mm/s off, most of all where the measured one is near zero.", "At Au, a coarser mesh of k-points may change the gradient by up to a quarter, or by 0.04 × 10²¹ V/m² where it is small.", "The remaining notes are on the crystal's structure and ground state.", "The crystal's relaxation began in space group Pmmn with 8 atoms in the primitive cell, and ended within 0.03 Å of the higher symmetry of space group P4/nmm."]}, "run_times": {"this_property": ["r²SCAN+rVV10 single point with electric field gradients (8 atoms, 1,680 k-points): 2.0 min on 4 vCPUs (Intel Xeon).", "r²SCAN+rVV10 single point with electric field gradients on a coarser k-mesh as a check (8 atoms, 768 k-points): 3.1 min on 4 vCPUs (Intel Xeon).", "r²SCAN+rVV10 single point (8 atoms, 420 k-points): 14 s on 16 vCPUs (AMD EPYC).", "Together these used 24 vCPU-minutes."]}}